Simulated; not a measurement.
{"formula": "Cs3SrCa2F9", "space_group": "P-3m1", "property": "band gap", "method": {"name": "HSE06, without phonons or spin–orbit coupling, but for the values that name the coupling", "program": "dft"}, "structure": {"cell": {"a": 6.496, "c": 7.967}, "sites": [["Cs", "1a", 0, 0, 0], ["Cs", "2d", "1/3", "2/3", 0.3316], ["Sr", "1b", 0, 0, 0.5], ["Ca", "2d", "1/3", "2/3", 0.8407], ["F", "3e", 0.5, 0, 0], ["F", "6i", 0.1722, 0.8278, 0.6752]], "relaxed_in": "r²SCAN", "starting_structure": "a calculated one from the Alexandria database"}, "values": {"band_gap_eV": 8.94, "gap_type": "indirect, but nearly direct", "valence_top_at": "A", "conduction_bottom_at": "Γ", "least_direct_gap_eV": 8.97, "least_direct_gap_at": "Γ", "band_gap_with_spin_orbit_eV": 8.93}, "ground_state": {"method": "r²SCAN", "program": "dft", "energy_above_hull_meV_per_atom": 7, "band_gap_eV": 7.74, "magnetic_order": "none"}, "notes_on_the_results": {"notes": ["The gap with spin–orbit coupling is HSE06's, less the 0.01 eV that the coupling takes from the gap in r²SCAN on this structure."], "on_the_method": {"known_error": "In our tests on 19 halides to which it gave over 6 eV, HSE06 was 2 eV narrower than the measured gap on average."}}, "run_times": {"this_property": ["HSE06 single point with band energies (15 atoms, 18 k-points, bands at 3 k-points): 17 s on 16 vCPUs (Intel Xeon).", "r²SCAN+SOC single point with band energies (15 atoms, 36 k-points, with a search for the band edges over many further k-points): 9 s on 16 vCPUs (AMD EPYC).", "Together these used 6.9 vCPU-minutes.", "Of these, the runs added for a study of the band edges with spin–orbit coupling (methods run: r²SCAN+SOC) used 2.4 vCPU-minutes.", "A calculation may also rest on runs that weren't added for it."]}}